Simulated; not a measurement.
{"formula": "SrBi2O6", "space_group": "P-31m", "property": "point defect", "of": {"defect": "interstitial H"}, "method": {"name": "r²SCAN supercell at one k-point, searched from several starting structures in PBEsol, corrected for its size, and set against HSE06's band edges", "program": "VASP 6.6.1, with our DFT code for the band edges and the permittivity, and pydefect 0.10.1 for the correction", "known_error": "Hydrogen's levels were 0.07 eV from measured ones on average in eight semiconductors; formation energies were 0.5 eV off for Schottky and Frenkel pairs, nearly all in halides, and a like calculation of neutral oxygen vacancies was 0.8 eV off."}, "notes": ["Charges from +1 to −1 were calculated, in a supercell of 54 atoms whose images lie 9.6 Å apart. There, at one mean-value k-point, away from Γ, VASP relaxed ten defect structures with PBEsol, and then, with r²SCAN, the best at each charge that the defect held. A relaxation stops, often at its first step in the second functional, once it is predicted to gain under 4 meV more in the first or 8 meV in the second, and that gain is counted. One that runs out of steps may have up to 50 meV left. The size correction (after Kumagai and Oba) uses a static permittivity of 7.7 to 12.4 by axis.", "Only its likeliest places were calculated, so a lower one may have been missed. Only the nearest neighbours are listed, so longer bonds may be left out. In such a compound of Bi, HSE06's gap may be too wide as well as too narrow, and the levels' depths err with it. The edges' error also passes into the formation energies of charged states, and of those with a shallow or localised carrier.", "The remaining notes are on the crystal's structure and ground state.", "The gap in r²SCAN is typically 20 to 30% too narrow, by our tests."], "caution": "Some of these results are doubtful; see the notes after them.", "structure": {"cell": {"a": 5.571, "c": 5.369}, "sites": [["Sr", "1a", 0, 0, 0], ["Bi", "2d", "1/3", "2/3", 0.5], ["O", "6k", 0.3706, 0, 0.2831]], "relaxed_in": "r²SCAN", "starting_structure": "a measured one from the Crystallography Open Database"}, "values": {"host_band_gap_eV": 2.77, "stable_charges": [1, 0], "further_charges_may_be_stable": true, "transition_levels": [{"charges": "+1/0", "above_valence_band_eV": null, "below_conduction_band_eV": null}], "formation_energy_with_fermi_level_at_valence_band_top_eV": {"+1": -1.96, "0": null}, "formation_energy_with_fermi_level_in_mid_gap_eV": -0.57, "growth_for_these_energies": {"chemical_potentials_from_elements_at_0_K_eV": {"H": -1.58}, "in_equilibrium_with": ["the phases into which the crystal would decompose, in its place", "solid BiO₂ from the Materials Project", "solid Sr₂Bi₂O₇ (structure by analogy)", "solid Sr(OH)₂·8H₂O from the Materials Project"]}}, "ground_state": {"method": "r²SCAN", "program": "our DFT code", "energy_above_hull_meV_per_atom": 21, "magnetic_order": "none"}, "notes_on_the_results": {"notes": ["Aligned by the mean electrostatic potential, HSE06's valence-band top lies 0.83 eV below r²SCAN's, and its conduction-band bottom 0.21 eV above r²SCAN's, whose gap is 1.73 eV with the supercell's settings. These values leave out spin–orbit coupling, which widens the ground state's gap by 0.04 eV. Unless it is said below, a deep level stays put while those edges move, so its depth changes by that edge's shift.", "The level (+1/0) isn't settled: at a charge of 0, the search for a trapped electron found only one that has at most a quarter of its orbital on any one atom, and whose depth this method can't give. Such a carrier can still be a small polaron that one atom shares with its neighbours. By r²SCAN or r²SCAN+rVV10, with the self-interaction taken out, most that we examined had over two thirds of their orbital on seven atoms. It isn't known whether the defect can turn negative.", "At a charge of +1, it has 1 O at 1.02 Å.", "By these energies the crystal can't form from O₂ at 1000 K and 1 bar (−1.10 eV for O), so, of the growths that its competing phases allow, the one that needs the least of that gas is taken, whether or not it is the best. These energies put the crystal 20 meV per atom above its competing phases of other formulas, which is within the functional's error, so it is taken as level with them, which narrows the chemical potentials' range or fixes them. From H₂ gas at 1000 K and 1 bar, whatever else that would form, H⁺ costs −2.82 eV with the Fermi level at the valence-band top.", "These further numbers aren't settled. A state at a charge of 0 isn't counted, since a carrier might trap itself more deeply. If it is counted, then by r²SCAN's own states, at +1, 0 and −1, (+1/0) lies 0.60 eV inside the conduction band. A carrier in a wide orbital is counted from its band edge there, and moves with it from r²SCAN to HSE06. The energy of an electron in a wide orbital depends on the cell. At its one k-point, the perfect crystal's lowest empty level lies 0.44 eV above the conduction-band bottom. At a charge of 0 the search for a trapped electron found one that is bound by 0.43 eV, but only 24% of it lies on its leading atom. The distortion that traps the electron costs 0.86 eV, so that its light would peak at 1.47 eV.", "These numbers aren't settled, and are only for information. With the Fermi level at the valence-band top, the formation energy came out at 0.76 eV or less at a charge of 0. A bound isn't a run's energy, but that of the next charge with a weakly bound carrier added.", "With the Fermi level at the valence-band top, the formation energy is 4.61 eV at a charge of −1. By these runs that charge is never stable, and in a larger cell the defect may not keep it.", "Steam and hydrogen's other gaseous compounds are counted only as solids at 0 K, so in a crystal that hydrogen reduces easily the true formation energy is higher. With the Fermi level less than 1.96 eV above the valence-band top its energy is below zero, so it would form until it had pushed the Fermi level back.", "The remaining notes are on the crystal's structure and ground state.", "Learned potentials relaxed some other structures of this formula and put them higher, and DFT didn't calculate them, so one may still be lower."]}, "run_times": {"this_property": ["Our DFT code, r²SCAN single point (9 atoms, 80 k-points): 3 s on 4 vCPUs (AMD EPYC 9R45).", "Our DFT code, HSE06 single point with band energies (9 atoms, 80 k-points, bands at 1 k-point): 21 s on 16 vCPUs (AMD EPYC).", "Our DFT code, r²SCAN single point with band energies (9 atoms, 150 k-points, bands at 4 k-points): 7 s on 4 vCPUs (AMD EPYC).", "Our DFT code, r²SCAN DFPT Γ-point phonons, permittivity and Born charges with their ground state (9 atoms, 5×5×5 k-mesh, further k-points of its own for the field's response): 19 s on 16 vCPUs (AMD EPYC).", "pydefect, finite-size charge corrections, 15 runs: 2 to 3 s each on 4 vCPUs, summing to 36 s.", "Its runs, timed or not, include those on the perfect crystal, and any on an element, but not those behind its hull of competing phases."]}}